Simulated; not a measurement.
{"material": "amorphous ZrO₂", "defect": "Li in place of Zr", "method": "These results are calculated by density functional theory, in the hybrid HSE06 unless a key names another functional. The film is modelled by 6 periodic cells, with no surface, which were chosen from 12 for a low energy and a wide gap. First the learned potential PET-MAD-S 1.6 quenched them from the melt at about 70 K/ps, with springs to keep hot anions from pairing. r²SCAN then aged each by keeping whichever of over 100 local disturbances lowered it, and r²SCAN+rVV10 relaxed it to zero stress. Plain r²SCAN then relaxed its atoms once more. Each site is a random Zr atom of a cell. The film only relaxes about the defect, and isn't melted or annealed with it, so an impurity that was there during growth may be bonded otherwise. Our plane-wave PAW DFT code relaxed each charge at fixed volume and spin, first in r²SCAN (500 eV) from distorted starts and from the neighbouring charges' structures, and then in HSE06 (450 eV) from the best of those, at Γ. Spin–orbit coupling and zero-point motion are left out. Charged cells have Kumagai and Oba's correction, and vertical levels that of Gake et al., both in our own code, with the film's dielectric constants from perturbation theory in r²SCAN, at Γ in one to three of its cells.", "known_error": "In our tests, mostly on vacancies, H and main-group guests in oxides and nitrides, a site's thermodynamic level in HSE06 moved by 0.05 eV in VASP at the same structures (root mean square), by 0.2 in a cell four times as large, and by 0.2 with 60% more starts, which moved a mean of six sites by 0.1. Most hardly moved, and a few by 1 eV or more. Those starts moved HSE06's vertical levels by 0.4 eV, and formation energies in both HSE06 and r²SCAN by 0.2, apart from two sites in Si₃N₄. Where we compared them, HSE06's gaps of such cells lay from about 1.5 eV under measured ones (SiO₂ and AlN) to about 1 over (Nb₂O₅), so whether a level near an edge is in a real film's gap isn't settled.", "check_against_measurements": "In HSE06, eleven vertical levels in amorphous oxides were 0.9 eV from measured absorption, photoemission and detrapping energies (root mean square), which misses our bar of 0.6, though an absorption also has the attraction that these leave out. The error in a change was 1.2 eV, against 2.1 for predicting none. HSE06's thermodynamic levels in two silicate glasses failed against redox potentials in melts: under 80% of pairs were in order, and changes were worse than predicting none. A melt compensates each charge and these cells don't, and the errors follow the defect's charge, by about 1 eV for each unit.", "definitions": "A level is the Fermi level at which two relaxed charges are equal in energy, whatever barrier lies between them. A vertical level keeps the atoms of its first charge, and has no attraction between electron and hole. Each method's edges are its own highest filled and lowest empty levels of the same cell with nothing added. They can be tail states, and they and the film's own traps can lie on the miscoordinated atoms that a fast quench leaves. U is the level at which a charge gains an electron less that at which it loses one. It is given only at sites where every carrier is on or beside the defect, and the spin on the Li changes in both steps with no bond between anions made or broken, so its mean needn't be the difference of the mean levels. A carrier counts as spread if under about half of it lies in a sphere of 15 atoms' volume. So small a cell can't hold a shallow, hydrogen-like state. A state with no unpaired electron is spin-restricted. Each method has its own state of each charge, which is the lowest that it found, except that one with a spread carrier has to be 0.7 eV lower to count, and one with a carrier trapped elsewhere 0.5 eV. Charges that weren't tried can be lower, as the film itself can trap further carriers. A bond is any contact within 0.45 Å of the covalent radii's sum that no third atom bridges at over 80°. Formation energies have the Fermi level at the method's own valence edge, and exchange atoms with bcc Li and ω-Zr. They leave out what the glass itself gained, where undoing the defect shows a gain. If the Li held all the change, its formal valence would be the charge plus 4. An atom's spin or share is that in its Voronoi cell.", "charges_tried": ["−1", "−2", "−3"], "site": "6 of 6", "place_angstrom": [6.91, 7.29, 5.61], "bonds_of_the_Zr_that_was_there_in_r2scan": "O at 1.96, O at 2.07, O at 2.08, O at 2.10, O at 2.14, O at 2.49 Å", "the_host_cells_atoms_by_number_of_bonds_in_r2scan": {"O": {"2": 3, "3": 46, "4": 23}, "Zr": {"5": 1, "6": 15, "7": 19, "8": 1}}, "structure_before_relaxing_made_from_the_r2scan_host": {"lattice_angstrom": [[10.994, 0.081, 0.074], [0.081, 10.905, 0.126], [0.074, 0.126, 11.398]], "positions_angstrom": {"O1": [4.86, 6.27, 2.72], "O2": [1.33, 9.78, 9.16], "O3": [1.56, 4.63, 2.19], "O4": [8.63, 9.08, 5.44], "O5": [1.15, 8.59, 0.86], "O6": [3.17, 3.55, 7.18], "O7": [1.29, 1.63, 1.76], "O8": [3.25, 0.79, 4.55], "O9": [8.78, 1.88, 11.35], "O10": [1.94, 6.89, 8.3], "O11": [4.23, 0.2, 7.14], "O12": [4.74, 4.0, 4.58], "O13": [1.36, 8.25, 5.72], "O14": [10.68, 7.02, 3.38], "O15": [9.12, 9.49, 0.29], "O16": [6.85, 5.17, 5.95], "O17": [9.93, 2.84, 2.06], "O18": [4.96, 5.86, 8.53], "O19": [7.55, 9.6, 9.31], "O20": [2.74, 5.62, 5.71], "O21": [7.05, 10.8, 6.62], "O22": [7.15, 7.21, 10.56], "O23": [6.08, 8.7, 4.34], "O24": [2.41, 1.27, 8.63], "O25": [8.53, 10.79, 3.04], "O26": [8.61, 3.41, 7.22], "O27": [5.68, 0.13, 3.44], "O28": [7.58, 5.42, 1.07], "O29": [0.25, 1.06, 4.26], "O30": [7.29, 3.99, 10.38], "O31": [9.87, 10.48, 9.27], "O32": [3.7, 9.11, 5.3], "O33": [3.99, 8.4, 8.26], "O34": [10.1, 6.32, 1.08], "O35": [4.88, 6.81, 5.82], "O36": [9.74, 4.17, 11.08], "O37": [2.22, 6.03, 0.09], "O38": [5.79, 3.35, 7.77], "O39": [5.4, 1.76, 5.48], "O40": [8.26, 4.4, 3.23], "O41": [3.13, 10.69, 11.05], "O42": [10.56, 3.95, 4.82], "O43": [4.65, 7.76, 10.76], "O44": [3.84, 3.52, 2.21], "O45": [0.65, 4.57, 8.17], "O46": [1.56, 3.14, 10.99], "O47": [7.77, 1.54, 8.84], "O48": [0.28, 0.12, 0.01], "O49": [0.97, 2.34, 6.91], "O50": [8.19, 2.13, 5.07], "O51": [9.76, 0.25, 6.69], "O52": [10.43, 7.45, 10.1], "O53": [6.68, 10.76, 0.66], "O54": [9.17, 5.47, 8.89], "O55": [4.88, 5.27, 11.4], "O56": [10.93, 6.08, 6.26], "O57": [7.51, 7.74, 2.2], "O58": [3.2, 4.48, 9.71], "O59": [2.13, 3.36, 4.54], "O60": [9.99, 8.19, 7.39], "O61": [2.49, 6.91, 3.2], "O62": [8.65, 6.5, 4.8], "O63": [4.62, 2.54, 10.69], "O64": [10.85, 9.64, 4.29], "O65": [10.77, 2.22, 9.39], "O66": [2.59, 9.57, 2.97], "O67": [6.43, 2.47, 2.07], "O68": [5.2, 10.3, 9.78], "O69": [3.85, 0.82, 1.68], "O70": [1.78, 10.8, 6.7], "O71": [5.13, 8.7, 1.71], "O72": [6.96, 8.06, 7.41], "Zr73": [1.81, 3.17, 8.94], "Zr74": [4.86, 4.76, 6.45], "Zr75": [8.81, 6.31, 2.68], "Zr76": [0.59, 2.77, 3.28], "Zr77": [10.78, 2.15, 0.3], "Zr78": [8.27, 11.0, 10.63], "Zr79": [2.06, 10.68, 1.35], "Zr80": [8.59, 9.63, 7.56], "Zr81": [4.85, 0.69, 11.36], "Zr82": [5.99, 8.37, 9.26], "Zr83": [1.09, 4.3, 6.12], "Zr84": [8.92, 3.3, 9.26], "Zr85": [1.01, 6.73, 1.73], "Zr86": [5.31, 10.55, 5.5], "Zr87": [2.97, 1.64, 6.38], "Zr88": [1.74, 10.13, 4.79], "Zr89": [10.83, 6.56, 8.28], "Zr90": [9.38, 0.24, 4.6], "Zr91": [4.16, 8.17, 3.35], "Zr92": [8.58, 4.17, 5.24], "Zr93": [4.9, 2.08, 3.3], "Zr94": [7.09, 1.93, 6.89], "Zr95": [8.93, 6.11, 10.81], "Zr96": [6.99, 9.75, 2.47], "Zr97": [0.28, 0.51, 7.99], "Zr98": [10.95, 9.33, 10.79], "Zr99": [10.35, 7.87, 5.25], "Zr100": [8.01, 3.36, 1.32], "Zr101": [3.33, 10.3, 8.94], "Zr102": [2.94, 4.11, 0.49], "Zr103": [3.01, 7.53, 6.56], "Zr104": [3.26, 4.99, 3.58], "Zr105": [5.44, 4.09, 9.67], "Zr106": [3.37, 6.56, 9.74], "Zr107": [5.81, 6.78, 0.9], "Li108": [6.91, 7.29, 5.61]}}, "gap_in_hse06_ev": 5.24, "gap_in_r2scan_ev": 4.07, "levels": [{"charges": "−1/−2", "above_valence_edge_in_hse06_ev": 2.28, "below_conduction_edge_in_hse06_ev": 2.96, "above_valence_edge_in_r2scan_ev": 1.28, "notes_on_hse06": ["Here the spin changes on the atoms beside the Li, and hardly on the Li itself."]}, {"charges": "−2/−3", "above_valence_edge_in_hse06_ev": 1.12, "below_conduction_edge_in_hse06_ev": 4.12, "above_valence_edge_in_r2scan_ev": 0.39, "notes_on_hse06": ["Here the spin changes on the atoms beside the Li, and hardly on the Li itself."]}, {"charges": "−1/−3", "above_valence_edge_in_hse06_ev": 1.7, "below_conduction_edge_in_hse06_ev": 3.54, "above_valence_edge_in_r2scan_ev": 0.83}], "vertical_levels": [{"from_charge": "−2", "to_charge": "−3", "above_valence_edge_in_hse06_ev": 2.92, "below_conduction_edge_in_hse06_ev": 2.32}], "states_in_hse06": [{"charge": "−1", "unpaired_electrons": 0, "carriers": "on or beside the defect", "lowest_of_the_charges_tried_at_fermi_levels": "below 1.70 eV", "formation_energy_in_r2scan_ev": 9.76, "correction_included_in_hse06_ev": 0.32, "bonds_of_the_added_Li": "O at 1.96, O at 1.96, O at 1.99, O at 2.08 Å", "new_bonds_between_anions": ["O35–O72 at 1.44 Å"], "other_minima": [{"uncorrected_energy_over_this_in_hse06_ev": -0.28, "unpaired_electrons": 0, "carriers": "some trapped elsewhere in the film"}, {"uncorrected_energy_over_this_in_hse06_ev": 0.63, "unpaired_electrons": 0}, {"uncorrected_energy_over_this_in_hse06_ev": 0.86, "unpaired_electrons": 2, "carriers": "some trapped elsewhere in the film"}], "unpaired_electrons_tried_in_either_method": [0, 2], "starts": {"HSE06": 4, "r²SCAN": 21}, "largest_force_ev_per_angstrom": 0.012, "relaxed_positions_of_atoms_that_moved_over_0.15_angstrom": {"O2": [1.4, 9.89, 9.24], "O9": [8.77, 1.7, 11.13], "O11": [4.28, 0.02, 7.17], "O13": [1.31, 8.25, 5.88], "O15": [8.94, 9.44, 0.01], "O16": [6.79, 4.16, 5.9], "O17": [9.87, 2.65, 2.03], "O18": [5.08, 5.91, 8.76], "O19": [7.37, 9.33, 8.93], "O20": [2.94, 5.72, 5.69], "O22": [7.21, 7.0, 10.5], "O23": [5.98, 8.85, 4.23], "O24": [2.57, 1.28, 8.66], "O25": [8.62, 10.65, 3.0], "O26": [8.75, 3.38, 7.27], "O27": [5.86, 0.35, 3.53], "O29": [0.35, 0.99, 4.12], "O30": [7.23, 3.79, 10.45], "O35": [5.11, 6.76, 6.29], "O36": [9.63, 4.06, 11.16], "O38": [5.68, 3.3, 7.98], "O39": [5.26, 1.82, 5.62], "O41": [3.27, 10.72, 11.22], "O43": [4.81, 7.85, 10.68], "O46": [1.44, 3.24, 10.95], "O47": [7.78, 1.45, 8.67], "O50": [8.35, 2.04, 5.06], "O51": [9.95, 0.22, 6.61], "O54": [9.26, 5.37, 8.98], "O55": [4.78, 5.39, 11.44], "O60": [9.79, 8.04, 7.4], "O62": [8.59, 6.36, 4.85], "O63": [4.39, 2.74, 10.94], "O67": [6.31, 2.47, 1.92], "O68": [5.39, 10.95, 9.91], "O69": [3.8, 0.88, 1.89], "O72": [6.18, 7.49, 6.91], "Zr74": [4.93, 4.58, 6.44], "Zr78": [7.94, 10.89, 10.43], "Zr80": [8.69, 9.76, 7.42], "Zr81": [4.9, 0.92, 11.6], "Zr82": [6.05, 7.81, 9.03], "Zr87": [3.1, 1.54, 6.46], "Zr94": [7.09, 2.07, 6.77], "Zr101": [3.59, 10.39, 9.14], "Li108": [7.21, 7.74, 5.26]}}, {"charge": "−2", "unpaired_electrons": 1, "carriers": "on or beside the defect", "formation_energy_in_r2scan_ev": 11.04, "correction_included_in_hse06_ev": 0.8, "bonds_of_the_added_Li": "O at 1.94, O at 2.04, O at 2.05, O at 2.27 Å", "atoms_with_most_spin": [{"atom": "O72", "spin": 0.84, "from_the_added_atom_angstrom": 2.1, "bonds": "Li at 2.05, Zr at 2.21, Zr at 2.53, Zr at 2.76 Å"}], "other_minima": [{"uncorrected_energy_over_this_in_hse06_ev": -0.29, "unpaired_electrons": 1, "carriers": "some trapped elsewhere in the film"}, {"uncorrected_energy_over_this_in_hse06_ev": -0.08, "unpaired_electrons": 1, "carriers": "some trapped elsewhere in the film"}, {"uncorrected_energy_over_this_in_hse06_ev": 0.14, "unpaired_electrons": 1}], "unpaired_electrons_tried_in_either_method": [1], "starts": {"HSE06": 4, "r²SCAN": 14}, "largest_force_ev_per_angstrom": 0.045, "relaxed_positions_of_atoms_that_moved_over_0.15_angstrom": {"O4": [8.72, 9.27, 5.43], "O7": [1.38, 1.64, 1.62], "O8": [3.36, 0.62, 4.63], "O9": [8.82, 1.82, 11.19], "O11": [4.26, 0.05, 7.17], "O12": [4.69, 4.01, 4.39], "O13": [1.25, 8.1, 5.87], "O15": [9.04, 9.51, 0.13], "O16": [6.91, 4.16, 5.77], "O17": [9.95, 2.63, 2.04], "O18": [5.19, 6.11, 8.89], "O19": [7.56, 9.45, 9.1], "O20": [2.46, 5.62, 5.49], "O21": [7.12, 10.94, 6.6], "O23": [5.93, 8.83, 4.23], "O25": [8.59, 10.64, 2.98], "O26": [8.85, 3.44, 7.24], "O27": [5.88, 0.33, 3.62], "O29": [0.4, 0.9, 4.13], "O32": [3.63, 8.91, 5.34], "O33": [3.84, 8.34, 8.4], "O34": [9.99, 6.42, 1.1], "O35": [4.83, 6.47, 6.1], "O38": [5.83, 3.43, 7.95], "O39": [5.27, 1.89, 5.67], "O40": [8.51, 4.44, 3.25], "O42": [10.64, 3.73, 4.77], "O50": [8.42, 1.97, 5.07], "O51": [9.96, 0.22, 6.64], "O56": [10.54, 5.81, 6.23], "O60": [9.8, 8.07, 7.38], "O62": [8.42, 6.54, 4.83], "O72": [6.21, 8.58, 7.09], "Zr74": [5.01, 4.48, 6.3], "Zr75": [8.69, 6.39, 2.74], "Zr76": [0.66, 2.65, 3.23], "Zr78": [8.15, 10.98, 10.5], "Zr80": [8.68, 9.77, 7.45], "Zr86": [5.39, 10.43, 5.58], "Zr87": [3.09, 1.55, 6.39], "Zr88": [1.74, 9.98, 4.87], "Zr92": [8.82, 4.49, 5.34], "Zr94": [7.21, 2.13, 6.71], "Zr103": [3.0, 7.37, 6.58], "Zr105": [5.5, 4.22, 9.76], "Li108": [6.72, 7.51, 5.41]}}, {"charge": "−3", "unpaired_electrons": 0, "lowest_of_the_charges_tried_at_fermi_levels": "above 1.70 eV", "formation_energy_in_r2scan_ev": 11.43, "correction_included_in_hse06_ev": 1.36, "bonds_of_the_added_Li": "O at 1.98, O at 2.04, O at 2.10, O at 2.12 Å", "unpaired_electrons_tried_in_either_method": [0], "starts": {"HSE06": 2, "r²SCAN": 10}, "largest_force_ev_per_angstrom": 0.02, "relaxed_positions_of_atoms_that_moved_over_0.15_angstrom": {"O4": [8.67, 9.28, 5.43], "O8": [3.11, 0.83, 4.53], "O11": [4.33, -0.05, 7.07], "O12": [4.71, 4.04, 4.32], "O13": [1.23, 8.14, 5.85], "O16": [6.93, 4.24, 5.84], "O17": [9.98, 2.67, 2.07], "O18": [5.21, 6.1, 8.87], "O20": [2.37, 5.66, 5.46], "O21": [7.23, 11.09, 6.59], "O24": [2.67, 1.31, 8.62], "O26": [8.88, 3.45, 7.28], "O27": [5.77, 0.2, 3.8], "O30": [7.39, 4.09, 10.42], "O32": [3.64, 8.92, 5.33], "O33": [3.88, 8.32, 8.34], "O34": [9.98, 6.43, 1.11], "O35": [4.74, 6.4, 6.03], "O38": [5.81, 3.41, 7.97], "O39": [5.18, 2.09, 5.72], "O40": [8.51, 4.45, 3.27], "O42": [10.65, 3.74, 4.79], "O50": [8.43, 2.09, 5.1], "O51": [9.92, 0.15, 6.68], "O56": [10.53, 5.82, 6.26], "O57": [7.41, 7.84, 2.1], "O60": [9.79, 8.07, 7.39], "O62": [8.43, 6.55, 4.83], "O63": [4.68, 2.63, 10.82], "O67": [6.5, 2.51, 2.25], "O69": [3.97, 0.73, 1.72], "O70": [1.89, 10.72, 6.8], "O72": [6.51, 8.62, 7.12], "Zr74": [4.98, 4.41, 6.27], "Zr75": [8.68, 6.41, 2.75], "Zr76": [0.66, 2.61, 3.29], "Zr86": [5.64, 10.09, 5.77], "Zr87": [3.18, 1.54, 6.38], "Zr92": [8.84, 4.5, 5.35], "Zr94": [7.23, 2.22, 6.78], "Zr96": [6.85, 9.81, 2.58], "Zr100": [8.09, 3.37, 1.49], "Zr103": [2.97, 7.36, 6.55], "Zr105": [5.53, 4.22, 9.77], "Li108": [6.61, 7.3, 5.56]}}]}